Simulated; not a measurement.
{"formula": "V3Au", "space_group": "Pm-3n", "property": "optical response and colour of a metal", "method": {"name": "r²SCAN", "program": "dft", "known_error": "In our tests on 21 metals, its reflectance near 633 nm missed the measured one by 4 percentage points in the median, but by 19 to 28 in copper, TiN and AuAl₂, and in an earlier test by 38 in VN."}, "notes": ["The spectrum is that of independent particles, without local fields or spin–orbit coupling. The free electrons' damping isn't calculated, but taken as 0.1 eV. The transitions between bands are smeared by 0.1 eV, and their lifetimes, which would smooth peaks and dips, are left out.", "A reflectance is a flat surface's at normal incidence, and the colour is that of its mirror reflection in daylight. They and ε are means over polarisations. The film is free-standing and has that mean ε, and the sunlight is AM1.5G. The sphere is far smaller than the wavelength, and a value for a range is a mean over photon energy.", "The lowest plasmon is taken as the first energy at which ε₁ rises through zero with an ε₂ under 2, or under 5 if that zero is sharp. The strongest peak of energy loss can lie far higher. Over 8 eV ε₁ often grazes zero, so the plasmon can be many eV wide, and another zero could have counted. Its energy hasn't been tested against measurement.", "The remaining notes are on the crystal's structure and ground state.", "r²SCAN can give a metal moments that are too large, or that the real one lacks, and can choose the wrong order."], "caution": "Some of these results are doubtful; see the notes after them.", "values": {"unscreened_plasma_energy_of_free_electrons_eV": 2.38, "polarisation_of_plasmon_and_onset": "in the direction in which the crystal conducts best", "lowest_plasmon_eV": 14.12, "interband_onset_eV": null, "reflectance_percent": {"450 nm": 59, "550 nm": 62, "633 nm": 61, "650 nm": 61}, "permittivity_at_633_nm": {"ε1": 0.06, "ε2": 32}, "interband_ε2": {"0.5 eV": 69, "0.75 eV": 60, "1 eV": 45, "1.25 eV": 44, "1.5 eV": 42, "2 eV": 32, "3 eV": 17, "5 eV": 6.9}, "colour_CIELAB": {"L*": 83, "a*": -1, "b*": 2, "C*": 2}, "sunlight_absorbed_by_an_opaque_piece_percent": 38, "daylight_through_a_10_nm_film_percent": 15, "width_of_hyperbolic_range_eV": null, "absorption_of_a_small_sphere_in_water_um2_per_um3": {"400 to 700 nm": 12, "700 to 1350 nm": 3.3}, "mean_interband_ε2_from_800_to_2500_nm": 51}, "structure": {"cell": {"a": 4.884}, "sites": [["V", "6c", 0.25, 0, 0.5], ["Au", "2a", 0, 0, 0]], "relaxed_in": "r²SCAN", "starting_structure": "a calculated one from the Materials Project"}, "ground_state": {"method": "r²SCAN", "program": "dft", "energy_above_hull_meV_per_atom": 0, "magnetic_order": "antiferromagnetic"}, "notes_on_the_results": {"notes": ["The free electrons' plasma energy is 2.38 eV (2.7 at 55° from c, 2.2 at 40° from c and 2.2 at 36° from b). The plasmon is given for light polarised in the direction in which the crystal conducts best. That polarisation's ε₁ first rises through zero at 0.89 eV, but with an ε₂ of 48 that is too damped to count as a plasmon. The lowest zero that is sharp, or has little loss, is the plasmon at 14.12 eV.", "For light polarised in the direction in which the crystal conducts best, the ε₂ of the transitions between bands is already over 1 at 0.3 eV, the lowest energy that is looked at, so no onset is given. A clear window, in which it stays under 1 just above the plasmon, is looked for only where the plasmon lies under 5 eV.", "The absorption of a small sphere of it in water has no strong, clear peak between 0.5 and 5 eV, but rises to 74 μm² per μm³ by 5 eV. The sphere's plasmon needs ε₁ near −3.5 and a small ε₂.", "From 0.39 eV to 0.88 eV, ε₁ is negative for one polarisation and positive for another, and that is the widest of several such stretches. But to count as hyperbolic it has to be larger in size than ε₂ in both, and no such range is 0.05 eV wide. Within that stretch it comes nearest at 0.45 eV, where ε is −9.7 + 92i at 55° from c and 9.2 + 74i at 45° from b.", "r²SCAN puts the filled d bands of Au too high, so any transitions from them begin too low, in a true metal by some tenths of an eV. These are the figures of the magnetic order that is given, and can change much with that order. The plasma energy and colour can be far off if the moments are false. Its magnetic order, with its orbitals, has less symmetry than the structure, and so adds to any difference between polarisations. Domains, or warmth, would average that part out.", "The order of its spins splits polarisations that the structure makes alike, so its contrast between polarisations and any hyperbolic range may owe something to that order, and aren't given as values.", "The remaining notes are on the crystal's structure and ground state.", "In its magnetic order, a distortion strains the crystal by up to 0.6%, which is averaged out in the structure that is given."]}, "run_times": {"this_property": ["r²SCAN single point with independent-particle optics (8 atoms, 686 k-points, 67 empty bands, spin-polarised): 39 min on 4 vCPUs (AMD EPYC)."]}}